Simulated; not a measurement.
{"formula": "Sc2RhAu6", "space_group": "C2/m", "property": "optical response and colour of a metal", "method": {"name": "r²SCAN", "program": "dft", "known_error": "In our tests on 21 metals, its reflectance near 633 nm missed the measured one by 4 percentage points in the median, but by 19 to 28 in copper, TiN and AuAl₂, and in an earlier test by 38 in VN."}, "notes": ["The spectrum is that of independent particles, without local fields or spin–orbit coupling. The free electrons' damping isn't calculated, but taken as 0.1 eV. The transitions between bands are smeared by 0.1 eV, and their lifetimes, which would smooth peaks and dips, are left out.", "A reflectance is a flat surface's at normal incidence, and the colour is that of its mirror reflection in daylight. They and ε are means over polarisations. The film is free-standing and has that mean ε, and the sunlight is AM1.5G. The sphere is far smaller than the wavelength, and a value for a range is a mean over photon energy. The dip is the lowest clear local minimum from 390 to 750 nm, and its place is only rough.", "r²SCAN puts the filled d bands of Au too high, so any transitions from them begin too low, in a true metal by some tenths of an eV.", "The lowest plasmon is taken as the first energy at which ε₁ rises through zero with an ε₂ under 2, or under 5 if that zero is sharp. The strongest peak of energy loss can lie far higher. Over 8 eV ε₁ often grazes zero, so the plasmon can be many eV wide, and another zero could have counted. Its energy hasn't been tested against measurement."], "structure": {"cell": {"a": 12.934, "b": 3.881, "c": 6.68, "beta": 110.86}, "sites": [["Sc", "4i", 0.4439, 0, 0.6958], ["Rh", "2a", 0, 0, 0], ["Au", "4i", 0.1031, 0, 0.664], ["Au", "4i", 0.2235, 0, 0.3365], ["Au", "4i", 0.3349, 0, 0.9961]], "relaxed_in": "r²SCAN", "starting_structure": "a calculated one from the Alexandria database"}, "values": {"unscreened_plasma_energy_of_free_electrons_eV": 4.04, "least_unscreened_plasma_energy_over_polarisations_eV": 3.81, "polarisation_of_plasmon_and_onset": "in the direction in which the crystal conducts best", "lowest_plasmon_eV": 10.88, "interband_onset_eV": null, "reflectance_percent": {"450 nm": 50, "550 nm": 56, "633 nm": 54, "650 nm": 53}, "permittivity_at_633_nm": {"ε1": 3.4, "ε2": 23}, "dip_in_reflectance": {"wavelength_nm": 400, "reflectance_percent": 47}, "interband_ε2": {"0.5 eV": 67, "0.75 eV": 43, "1 eV": 31, "1.25 eV": 25, "1.5 eV": 21, "2 eV": 22, "3 eV": 14, "5 eV": 7.6}, "colour_CIELAB": {"L*": 79, "a*": -3, "b*": 5, "C*": 5}, "sunlight_absorbed_by_an_opaque_piece_percent": 43, "daylight_through_a_10_nm_film_percent": 20, "width_of_hyperbolic_range_eV": 0.0, "absorption_of_a_small_sphere_in_water_um2_per_um3": {"400 to 700 nm": 14, "700 to 1350 nm": 5.5}, "mean_interband_ε2_from_800_to_2500_nm": 35}, "ground_state": {"method": "r²SCAN", "program": "dft", "energy_above_hull_meV_per_atom": 45, "magnetic_order": "none"}, "notes_on_the_results": {"notes": ["The free electrons' plasma energy is 4.04 eV (4.3 at 32° from c, 4.0 along b and 3.8 at 53° from a). The plasmon is given for light polarised in the direction in which the crystal conducts best. That polarisation's ε₁ first rises through zero at 2.63 eV, but with an ε₂ of 13 that is too damped to count as a plasmon. The lowest zero that is sharp, or has little loss, is the plasmon at 10.88 eV.", "For light polarised in the direction in which the crystal conducts best, the ε₂ of the transitions between bands is already over 1 at 0.3 eV, the lowest energy that is looked at, so no onset is given. A clear window, in which it stays under 1 just above the plasmon, is looked for only where the plasmon lies under 5 eV.", "At 633 nm, by axis, ε is −1.4 + 22i at 19° from c, 2.3 + 21i along b and 9.3 + 24i at 40° from a.", "The absorption of a small sphere of it in water has no strong, clear peak between 0.5 and 5 eV, but rises to 67 μm² per μm³ by 5 eV. The sphere's plasmon needs ε₁ near −3.5 and a small ε₂.", "From 0.91 eV to 2.33 eV, ε₁ is negative for one polarisation and positive for another, and that is the widest of several such stretches. But to count as hyperbolic it has to be larger in size than ε₂ in both, and no such range is 0.05 eV wide. Within that stretch it comes nearest at 1.37 eV, where ε is −6.1 + 24i at 34° from c and 5.4 + 21i at 55° from a."]}, "run_times": {"this_property": ["r²SCAN single point with independent-particle optics (9 atoms, 432 k-points, 140 bands, k·p interpolation between the k-points): 3.6 min on 4 vCPUs (AMD EPYC)."]}}